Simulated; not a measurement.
{"title": "Te in place of Si, by its depth in H-covered Si(110)", "sort": "surface segregation", "process": "epitaxy on Si from the vapour, or its doping, pretreatment or contamination", "equation": "Te (deep) + Si (shallow) → Te (shallow) + Si (deep)", "surface": "H-covered Si(110): unreconstructed. Each dangling bond bears H.", "series": [{"series": "surface segregation, as the dopant changes (crystal: Si; face: (110); cover: H)", "what_changes": "the dopant", "here": "Te"}, {"series": "surface segregation, as the face changes (dopant: Te; crystal: Si; cover: H)", "what_changes": "the face", "here": "(110)"}, {"series": "surface segregation, as the crystal changes (dopant: Te; face: (110); cover: H)", "what_changes": "the crystal", "here": "Si"}, {"series": "surface segregation, as the cover changes (dopant: Te; crystal: Si; face: (110))", "what_changes": "the cover", "here": "H"}], "method": {"slab": "The slab has 9 atomic layers, and was built at the bulk's r²SCAN+rVV10 lattice constants. Its lowest layer is held, as is the underside's ending of H. The top's reconstruction and cover were chosen, and weren't tested against others. The dopant was relaxed from the lattice's sites, and from those with four neighbours in the lattice also with one bond stretched. No other form, such as an interstitial, was searched for. For this record DFT relaxed all but the 24 held atoms of the slab's 132 (Si₁₀₇H₂₄Te), in a periodic cell of 11.53 by 10.87 Å at 90° (1.25 nm²) that is 30 Å high.", "dft": "Plane-wave PAW DFT in our DFT code, with a cutoff of 510 eV (around which the plane waves fade out), a 2×2 mesh of k-points shifted from Γ by 0.5 and 0.5 of a step, Gaussian smearing of 0.02 eV and a dipole correction. Each gas is one molecule in a box, at the same cutoff. Structures were converged on r²SCAN+rVV10's own forces, to 0.03 eV/Å unless a doubt says otherwise, by our optimiser, in which a learned potential only chooses the next point. Each energy is then a single point with a search for lower electronic states, magnetic ones included. The values in HSE06-D3(BJ), rev-vdW-DF2 and RPBE are such single points on r²SCAN+rVV10's structures, and not those methods' own minima or saddles. RPBE has no dispersion term, so can put a state that dispersion binds, as it does a large adsorbed molecule, far too high.", "search": "Each slab was relaxed by DFT from the built lattice, with no search for rebuilt forms, so a lower form may exist."}, "known_errors": ["This sort of step missed our check against measurements. Against 6 measured segregation enthalpies on Si(001) and Ge(001), r²SCAN+rVV10 was off by 0.29 eV on average (53% of their mean size), and too low in 4. On the same structures the error was 0.30 eV (53%) in HSE06-D3(BJ), 0.26 eV (47%) in rev-vdW-DF2, 0.28 eV (51%) in RPBE. Of 9 differences over 0.3 eV between those cases, r²SCAN+rVV10 had the right sign in 8, and was off by 0.39 eV (72%) on average. The references are all one laboratory's, from growth that may not have reached equilibrium, and no compound was checked.", "On our structures, mostly of non-metals, VASP's single points repeated 133 of r²SCAN+rVV10's barriers to 0.008 eV on average (1% of their mean size), and 159 reaction energies to 0.012 eV (1%). A finer k-mesh moved such values by under 0.01 eV on average (under 1%), and by 0.17 eV at most.", "Segregation energies can depend more on the k-mesh than that average, where the dopant gives a carrier. A dopant can also give its carrier to the surface's own states, and its energy then needn't have levelled off by the deep reference's layer.", "Energies are electronic ones, extrapolated to no smearing, with no zero-point, thermal or entropy terms and no spin–orbit coupling. They hold for this slab and coverage, and the slab's size wasn't varied for this case."], "doubts": ["Some of these results are doubtful; see the notes after them."], "values": [{"quantity": "segregation energy to the top atomic layer", "definition": "The neutral slab's energy with the Te atom there, less that with it in the sixth atomic layer, so it's negative where the shallower site is favoured. There is one Te atom to 125 Å² of the face, so neither state is the dilute bulk's. In a covered site the Te atom starts bonded to that site's H.", "eV": {"r²SCAN+rVV10": 0.98, "HSE06-D3(BJ)": 0.92, "rev-vdW-DF2": 0.96, "RPBE": 1.01}, "agreement": "The slab's 3 methods with dispersion agree on the sign, and span 0.06 eV, or 6% of r²SCAN+rVV10's value. RPBE, without dispersion, has the same sign as r²SCAN+rVV10."}, {"quantity": "segregation energy to the second atomic layer", "definition": "As for the value before, at this site.", "eV": {"r²SCAN+rVV10": -0.17, "HSE06-D3(BJ)": -0.2, "rev-vdW-DF2": -0.22, "RPBE": -0.3}, "agreement": "The slab's 3 methods with dispersion agree on the sign, and span 0.05 eV, or 29% of r²SCAN+rVV10's value. RPBE, without dispersion, has the same sign as r²SCAN+rVV10."}, {"quantity": "segregation energy to the third atomic layer", "definition": "As for the value before, at this site.", "eV": {"r²SCAN+rVV10": 0.05, "HSE06-D3(BJ)": 0.08, "rev-vdW-DF2": 0.05, "RPBE": 0.04}, "agreement": "The slab's 3 methods with dispersion agree on the sign, and span 0.03 eV. RPBE, without dispersion, has the same sign as r²SCAN+rVV10."}, {"quantity": "segregation energy to the fourth atomic layer", "definition": "As for the value before, at this site.", "eV": {"r²SCAN+rVV10": -0.01, "HSE06-D3(BJ)": -0.01, "rev-vdW-DF2": -0.02, "RPBE": -0.02}, "agreement": "The slab's 3 methods with dispersion agree on the sign, and span 0.01 eV."}, {"quantity": "segregation energy to the top atomic layer, with that site's H gone to the gas as ½ H₂", "definition": "The energy of the slab with a bare Te atom in its top layer and of half a H₂ molecule, less that of the wholly covered slab with the Te atom in the sixth atomic layer.", "eV": {"r²SCAN+rVV10": -1.34, "HSE06-D3(BJ)": -1.32, "rev-vdW-DF2": -1.24, "RPBE": -1.34}, "agreement": "The slab's 3 methods with dispersion agree on the sign, and span 0.10 eV, or 7% of r²SCAN+rVV10's value. RPBE, without dispersion, has the same sign as r²SCAN+rVV10."}], "notes": ["HSE06-D3(BJ)'s values are less sure, since the program warned of the state “Te in the top atomic layer, without that site's H” (gap may close)."], "states": {"about": "All of these are r²SCAN+rVV10's, unless a key names another method. An atom's number is its place in the cell, and a bonded neighbour is any atom within about 1.3 times the sum of the covalent radii, which at a saddle can be a mere contact. Bader's charges are left out where their basins were doubtful, and on a slab with covalent bonds between like atoms, where their signs can mislead. Löwdin's are on another scale, and are too positive by the electrons that their orbitals miss, as their mean shows. Atoms' moments are Hirshfeld's. A slab's gap and edges are those of the whole thin slab at its k-points, surface states and underside included, so they aren't the material's own. Those points omit Γ, so they can overstate even the slab's gap, and serve only to compare states. Where a molecule has no bound empty level, its LUMO is a state of its box. The dipole is the whole cell's, and is positive where its positive end is on top.", "each": [{"state": "Te in the top atomic layer", "formula": "Si₁₀₇H₂₄Te", "forms_relaxed_by_dft": 1, "bonded_neighbours_Å": {"Te5": "H131 1.67, Si2 2.62, Si3 2.62, Si17 2.87"}, "loewdin_charges_e": {"Te5": 0.46, "mean of all atoms": 0.04}, "gap_eV": {"r²SCAN+rVV10": 0.44, "HSE06-D3(BJ)": 0.61}, "band_edges_from_the_vacuum_eV": {"r²SCAN+rVV10": {"highest_filled": -3.61, "lowest_empty": -3.18}, "HSE06-D3(BJ)": {"highest_filled": -3.61, "lowest_empty": -3.0}}, "dipole_e_Å": 0.29, "positions_Å": "Si2 3.50 1.01 22.67; Si3 8.03 1.01 22.67; Te5 5.77 2.29 22.36; Si17 5.76 4.37 20.37; H131 5.77 3.28 23.71"}, {"state": "Te in the second atomic layer", "formula": "Si₁₀₇H₂₄Te", "forms_relaxed_by_dft": 2, "bonded_neighbours_Å": {"Te17": "Si29 2.60, Si20 2.60, Si21 2.60"}, "loewdin_charges_e": {"Te17": 0.31, "mean of all atoms": 0.04}, "gap_eV": {"r²SCAN+rVV10": 0.72, "HSE06-D3(BJ)": 1.01}, "band_edges_from_the_vacuum_eV": {"r²SCAN+rVV10": {"highest_filled": -4.87, "lowest_empty": -4.15}, "HSE06-D3(BJ)": {"highest_filled": -5.04, "lowest_empty": -4.03}}, "dipole_e_Å": -0.42, "positions_Å": "Te17 5.77 3.91 20.86; Si20 3.73 5.52 20.64; Si21 7.80 5.52 20.64; Si29 5.77 2.65 18.59"}, {"state": "Te in the third atomic layer", "formula": "Si₁₀₇H₂₄Te", "forms_relaxed_by_dft": 2, "bonded_neighbours_Å": {"Te29": "Si26 2.66, Si27 2.66, Si17 2.69, Si41 2.75"}, "loewdin_charges_e": {"Te29": 0.29, "mean of all atoms": 0.04}, "gap_eV": {"r²SCAN+rVV10": 0.34, "HSE06-D3(BJ)": 0.45}, "band_edges_from_the_vacuum_eV": {"r²SCAN+rVV10": {"highest_filled": -3.79, "lowest_empty": -3.45}, "HSE06-D3(BJ)": {"highest_filled": -3.72, "lowest_empty": -3.27}}, "dipole_e_Å": 0.14, "positions_Å": "Si17 5.77 4.26 21.01; Si26 3.62 1.17 18.77; Si27 7.91 1.17 18.77; Te29 5.76 2.74 18.79; Si41 5.77 4.30 16.52"}, {"state": "Te in the fourth atomic layer", "formula": "Si₁₀₇H₂₄Te", "forms_relaxed_by_dft": 2, "bonded_neighbours_Å": {"Te41": "Si45 2.66, Si44 2.66, Si29 2.69, Si53 2.70"}, "loewdin_charges_e": {"Te41": 0.3, "mean of all atoms": 0.04}, "gap_eV": {"r²SCAN+rVV10": 0.31, "HSE06-D3(BJ)": 0.42}, "band_edges_from_the_vacuum_eV": {"r²SCAN+rVV10": {"highest_filled": -3.86, "lowest_empty": -3.55}, "HSE06-D3(BJ)": {"highest_filled": -3.79, "lowest_empty": -3.37}}, "dipole_e_Å": 0.06, "positions_Å": "Si29 5.76 2.52 19.06; Te41 5.77 4.06 16.85; Si44 3.61 5.62 16.84; Si45 7.92 5.62 16.84; Si53 5.77 2.52 14.63"}, {"state": "Te in the sixth atomic layer", "formula": "Si₁₀₇H₂₄Te", "forms_relaxed_by_dft": 2, "bonded_neighbours_Å": {"Te65": "Si69 2.67, Si68 2.67, Si77 2.68, Si53 2.70"}, "loewdin_charges_e": {"Te65": 0.31, "mean of all atoms": 0.04}, "gap_eV": {"r²SCAN+rVV10": 0.3, "HSE06-D3(BJ)": 0.41}, "band_edges_from_the_vacuum_eV": {"r²SCAN+rVV10": {"highest_filled": -3.94, "lowest_empty": -3.64}, "HSE06-D3(BJ)": {"highest_filled": -3.86, "lowest_empty": -3.45}}, "dipole_e_Å": -0.06, "positions_Å": "Si53 5.77 2.52 15.21; Te65 5.77 4.07 13.01; Si68 3.60 5.63 13.00; Si69 7.93 5.63 13.00; Si77 5.77 2.53 10.81"}, {"state": "Te in the top atomic layer, without that site's H", "formula": "Si₁₀₇H₂₃Te", "forms_relaxed_by_dft": 1, "bonded_neighbours_Å": {"Te5": "Si2 2.60, Si3 2.60, Si17 2.63"}, "loewdin_charges_e": {"Te5": 0.21, "mean of all atoms": 0.04}, "moments_muB": {"cell": 0.95}, "gap_eV": {"r²SCAN+rVV10": 0.05, "HSE06-D3(BJ)": 0.11}, "band_edges_from_the_vacuum_eV": {"HSE06-D3(BJ)": {"highest_filled": -3.14, "lowest_empty": -3.03}}, "dipole_e_Å": 0.33, "positions_Å": "Si2 3.74 1.31 22.53; Si3 7.78 1.31 22.53; Te5 5.75 2.92 22.83; Si17 5.76 4.19 20.53"}, {"state": "H₂ in the gas", "formula": "H₂", "bonded_neighbours_Å": {"H1": "H2 0.74"}, "loewdin_charges_e": {"H1": 0.04, "mean of all atoms": 0.04}, "homo_lumo_gap_eV": {"r²SCAN+rVV10": 10.91, "HSE06-D3(BJ)": 11.48}}]}, "notes_on_the_results": {"doubts": ["As DFT relaxed the state “Te in the second atomic layer”, Si5–Te17 parted.", "The slab is bonded otherwise in the state “Te in the second atomic layer” than in “Te in the sixth atomic layer” (Si5–Te17 parted), so the energy between them includes that rebuilding."]}, "run_times": ["r²SCAN+rVV10 relaxation in our DFT code, with the learned potential PET-MAD choosing the steps, 10 runs (131 to 132 atoms): 98 to 579 s each on 16 vCPUs (AMD EPYC, Intel Xeon).", "r²SCAN+rVV10 single point in our DFT code, with a search for lower electronic states, 10 runs (131 to 132 atoms): 135 to 397 s each on 16 vCPUs (AMD EPYC, Intel Xeon).", "r²SCAN+rVV10 relaxation of a molecule in our DFT code, with the learned potential PET-MAD choosing the steps (2 atoms): 15 s on 8 vCPUs (AMD EPYC).", "r²SCAN+rVV10 single point of a molecule in our DFT code, with a search for lower electronic states (2 atoms): 18 s on 8 vCPUs (AMD EPYC).", "rev-vdW-DF2 single point in our DFT code, with a search for lower electronic states, 6 runs (131 to 132 atoms): 89 to 363 s each on 16 vCPUs (AMD EPYC, Intel Xeon).", "RPBE single point in our DFT code, with a search for lower electronic states, 6 runs (131 to 132 atoms): 81 to 247 s each on 16 vCPUs (AMD EPYC, Intel Xeon).", "HSE06-D3(BJ) single point in our DFT code, with a search for lower electronic states, 6 runs (131 to 132 atoms): 19 to 21 s each on one H100.", "rev-vdW-DF2 single point of a molecule in our DFT code, with a search for lower electronic states (2 atoms): 9 s on 8 vCPUs (AMD EPYC).", "RPBE single point of a molecule in our DFT code, with a search for lower electronic states (2 atoms): 6 s on 8 vCPUs (AMD EPYC).", "HSE06-D3(BJ) single point of a molecule in our DFT code, with a search for lower electronic states (2 atoms): 9 s on 8 vCPUs (AMD EPYC).", "ωB97M-V single point of a molecule in our DFT code, with a search for lower electronic states (2 atoms): 22 s on 8 vCPUs (AMD EPYC)."]}